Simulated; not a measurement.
{"formula": "Sr3ScTa2O9", "space_group": "P-3m1", "property": "relaxed structure and formation energy", "method": {"name": "r²SCAN", "program": "dft", "known_error": "On oxides and halides in our tests, it missed measured formation enthalpies by 0.07 eV per atom and volumes by 1% on average. Its competing phases and elements may have used any of our builds. Put on one zero, their energies agreed within 0.13 meV per atom in nine of ten, but about one magnetic run in fifty ended in another state."}, "notes": ["A learned potential took the relaxation's first steps, and DFT finished it. No distortion of lower symmetry was looked for, except any that an order of spins or orbitals brings, so the crystal may be unstable against one.", "The values with spin–orbit coupling rest on a further run, with no atom moved. All the others leave it out.", "The hull is built from a list of measured and predicted phases of these elements, in the same method. Most of those were relaxed by a learned potential and then loosely by DFT, which in a few left the potential's cell as it was.", "In our tests the cohesive energies of 22 transition metals missed by 0.4 eV per atom on average, and a compound carries its elements' errors in proportion.", "The states at the Fermi level are averaged over about 0.1 eV.", "A label such as Sr1 counts that element's sites, in the structure's order.", "The formation energy is relative to fcc Sr (ferromagnetic in r²SCAN, unlike the real metal; the moments lower that metal by about 8 meV per Sr atom), hcp Sc (ferromagnetic in r²SCAN, unlike the real metal; the moments lower that metal by about 40 meV per Sc atom), bcc Ta and O₂ molecules.", "Our list of phases has no other structure of this formula, so none was compared."], "structure": {"cell": {"a": 5.718, "c": 6.999}, "sites": [["Sr", "1a", 0, 0, 0], ["Sr", "2d", "1/3", "2/3", 0.34], ["Sc", "1b", 0, 0, 0.5], ["Ta", "2d", "1/3", "2/3", 0.8314], ["O", "3e", 0.5, 0, 0], ["O", "6i", 0.1701, 0.8299, 0.6726]], "relaxed_in": "r²SCAN", "before_relaxation": {"source": "a calculated one from the Alexandria database", "space_group": "P-3m1", "cell": {"a": 5.77, "c": 7.062}, "sites": [["Sr", "1a", 0, 0, 0], ["Sr", "2d", "1/3", "2/3", 0.3401], ["Sc", "1b", 0, 0, 0.5], ["Ta", "2d", "1/3", "2/3", 0.8314], ["O", "3e", 0.5, 0, 0], ["O", "6i", 0.1701, 0.8299, 0.6725]]}}, "values": {"formation_energy_eV_per_atom": -3.359, "energy_above_hull_meV_per_atom": 41, "cohesive_energy_eV_per_atom": 6.75, "band_gap_eV": 0.0, "states_at_fermi_level_per_eV_per_atom": 0.2, "unenhanced_sommerfeld_coefficient_mJ_per_K2_per_mol_of_atoms": 0.48, "density_g_per_cm3": 6.82, "volume_Å3_per_atom": 13.21, "magnetic_order": "none", "formation_energy_with_spin_orbit_eV_per_atom": -3.359, "band_gap_with_spin_orbit_eV": 0.0, "states_at_fermi_level_with_spin_orbit_per_eV_per_atom": 0.21, "dimensions_of_bonding": 3, "is_polar": false, "nearest_neighbours_Å": {"Ta–O": 1.96, "Sc–O": 2.07, "Sr–O": 2.83}, "neighbours": {"Sr1": "12 O (6 at 2.84 and 6 at 2.86 Å) [SrO₁₂ cuboctahedron]", "Sr2": "12 O (3 at 2.83, 6 at 2.86 and 3 at 2.90 Å) [SrO₁₂ cuboctahedron]", "Sc": "6 O at 2.07 Å [ScO₆ octahedron]", "Ta": "6 O (3 at 1.96 and 3 at 2.03 Å) [TaO₆ octahedron]", "O1": "2 Ta at 2.03 Å (180° apart) and 4 Sr (2 at 2.86 and 2 at 2.90 Å)", "O2": "1 Ta at 1.96 Å, 1 Sc at 2.07 Å (Ta–O–Sc 179°) and 4 Sr (1 at 2.83, 1 at 2.84 and 2 at 2.86 Å)"}, "shortest_distances_of_other_pairs_Å": {"Sr–Ta": 3.44, "Sr–Sc": 3.49, "Sr–Sr": 3.99}, "lowest_mixture_of_other_formulas": [{"formula": "Sr2ScTaO6", "space_group": "P2_1/c", "share_of_atoms": 0.667, "formation_energy_eV_per_atom": -3.503, "structure_is_from": "the Materials Project"}, {"formula": "Sr5Ta4O15", "space_group": "P-3c1", "share_of_atoms": 0.32, "formation_energy_eV_per_atom": -3.329, "structure_is_from": "the Materials Project"}, {"formula": "Ta", "space_group": "P-42_1m", "share_of_atoms": 0.013, "formation_energy_eV_per_atom": -0.01, "lies_below_the_elements_reference": true, "structure_is_from": "the Materials Project"}], "energy_above_that_mixture_meV_per_atom": 41}, "notes_on_the_results": {"notes": ["Through its 12 O, Sr1 shares faces with 6 Sr, 2 Sc and 6 Ta, and corners with 12 Sr. Through its 12 O, Sr2 shares faces with 6 Sr, 3 Sc and 5 Ta, and corners with 12 Sr. Through its 6 O, Sc shares faces with 8 Sr, and corners with 6 Ta. Through its 6 O, Ta shares faces with 8 Sr, and corners with 3 Sc and 3 Ta (Ta–O–Ta 180°).", "No lower state came from starting with parallel or opposed spins.", "Its Fermi level lies about 0.6 eV above a gap of about 3.6 eV, with 1 electron between them for every 15 atoms."]}, "run_times": {"relaxation_and_ground_state": ["The learned potential PET-MAD, first guess at the structure, which DFT may not use (15 atoms): 11 s on 4 vCPUs (AMD EPYC).", "r²SCAN single point, 7 runs (15 atoms): from 7 s (5×5×5 k-mesh, light settings) to 18 s (5×5×5 k-mesh, spin-polarised, light settings) on 4 vCPUs (AMD EPYC), summing to 81 s.", "r²SCAN single point, 5 runs: from 7 s (15 atoms, 525 k-points) to 21 s (30 atoms, 72 k-points, spin-polarised, light settings) on 16 vCPUs (AMD EPYC), summing to 70 s.", "r²SCAN relaxation (15 atoms, 243 k-points, 6 steps): 5 s on 16 vCPUs (AMD EPYC).", "r²SCAN single point with band energies (15 atoms, 288 k-points, bands at 131 k-points): 11 s on 16 vCPUs (AMD EPYC).", "r²SCAN single point with density of states (15 atoms, 5×5×5 k-mesh, 10×10×10 k-mesh for the density of states): 10 s on 16 vCPUs (AMD EPYC).", "r²SCAN+SOC single point with density of states (15 atoms, 5×5×5 k-mesh, 10×10×10 k-mesh for the density of states): 33 s on 16 vCPUs (AMD EPYC).", "Together these used 41 vCPU-minutes."]}}